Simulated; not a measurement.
{"formula": "KTl2V3F12", "space_group": "R-3m", "property": "relaxed structure and formation energy", "method": {"name": "r²SCAN+U (U = 1 eV on V)", "program": "our DFT code", "known_error": "On oxides and halides with a U in our tests, it missed measured formation enthalpies by 0.03 eV per atom and volumes by 1% on average. Its competing phases and elements may have used any of our builds. Put on one zero, their energies agreed within 0.13 meV per atom in nine of ten, but about one magnetic run in fifty ended in another state."}, "notes": ["A learned potential took the relaxation's first steps, and DFT finished it. No distortion of lower symmetry was looked for, except any that an order of spins or orbitals brings, so the crystal may be unstable against one.", "The values with spin–orbit coupling rest on a further run, with no atom moved and the spins started along c. All the others leave it out. In our tests on six compounds, our DFT code and VASP differed by 0.01 eV per atom on average in the coupling's effect on the formation energy.", "The hull is built from a list of measured and predicted phases of these elements, in the same method. Most of those were relaxed by a learned potential and then loosely by DFT, which in a few left the potential's cell as it was.", "The energies of the metals with a U, and of O₂, F₂ and Cl₂, each have a shift that is fitted to measured formation enthalpies.", "In our tests on fluorides of Cr and Co, the method favoured the metal's higher valence by about 0.2 eV per metal atom, which bears on the energy above the hull.", "A label such as F1 counts that element's sites, in the structure's order.", "The formation energy is relative to bcc K, hcp Tl, V's fitted energy and F₂'s fitted energy.", "Our list of phases has no other structure of this formula, so none was compared.", "In our tests on five chlorides and bromides, the gap in r²SCAN with a U was up to 1.5 eV too narrow. We have tested no fluoride, whose gap may be several eV too narrow.", "r²SCAN+U can choose the wrong magnetic order, or give one to a crystal that really has none."], "caution": "Some of these results are doubtful; see the notes after them.", "values": {"formation_energy_eV_per_atom": -2.955, "energy_above_hull_meV_per_atom": 5, "band_gap_eV": 1.3, "gap_is_direct": false, "least_direct_gap_eV": 1.32, "density_g_per_cm3": 4.85, "volume_Å3_per_atom": 15.77, "magnetic_order": "ferromagnetic", "kind_of_order_is_decided_in_this_method": false, "net_moment_μB_per_formula_unit": 6.0, "formation_energy_with_spin_orbit_eV_per_atom": -2.933, "band_gap_with_spin_orbit_eV": 1.3, "dimensions_of_bonding": 3, "is_polar": false, "nearest_neighbours_Å": {"V–F": 1.89, "Tl–F": 2.59, "K–F": 2.7}, "neighbours": {"K": "12 F (6 at 2.70 and 6 at 3.07 Å)", "Tl": "3 F at 2.59 Å [distorted TlF₃ trigonal pyramid]", "V": "6 F (2 at 1.89 and 4 at 1.97 Å) [VF₆ octahedron]", "F1": "2 V at 1.97 Å (144° apart) and 1 K at 3.07 Å", "F2": "1 V at 1.89 Å, 1 Tl at 2.59 Å and 1 K at 2.70 Å"}, "shortest_distances_of_other_pairs_Å": {"K–V": 3.63, "V–V": 3.75}, "lowest_mixture_of_other_formulas": [{"formula": "TlVF4", "space_group": "C2/c", "share_of_atoms": 0.667, "formation_energy_eV_per_atom": -2.828, "structure_is_by_analogy": true}, {"formula": "KVF4", "space_group": "Pnma", "share_of_atoms": 0.333, "formation_energy_eV_per_atom": -3.221, "structure_is_from": "the Materials Project"}], "energy_above_that_mixture_meV_per_atom": 5}, "structure": {"cell": {"a": 7.506, "c": 17.456}, "sites": [["K", "3a", 0, 0, 0], ["Tl", "6c", 0, 0, 0.3769], ["V", "9d", 0.5, 0, 0.5], ["F", "18h", 0.1244, 0.8756, 0.1498], ["F", "18h", 0.1418, 0.8582, 0.7269]], "relaxed_in": "r²SCAN+U (U = 1 eV on V)", "before_relaxation": {"source": "a calculated one from the Alexandria database", "space_group": "R-3m", "cell": {"a": 7.659, "c": 18.218}, "sites": [["K", "3a", 0, 0, 0], ["Tl", "6c", 0, 0, 0.3693], ["V", "9d", 0.5, 0, 0.5], ["F", "18h", 0.125, 0.875, 0.1525], ["F", "18h", 0.1457, 0.8543, 0.7287]]}}, "notes_on_the_results": {"notes": ["Through its 3 F, Tl shares corners with 3 V. Through its 6 F, V shares corners with 2 Tl and 4 V (V–F–V 144°). That count leaves out K.", "The magnetic order is undecided, since the lowest states are too close to rank with confidence.", "Occupations of the d shells' natural orbitals, out of 1 for each spin, with U = 1 eV on V: V, majority 0.99 × 2, 0.22, 0.17, 0.13 and minority 0.19, 0.15, 0.10, 0.08, 0.06.", "The electrons with a U may settle in several states, and this is the lowest that a search found in this cell.", "The band gap is indirect, from a point near k = (0, 0, 0.75) to the zone-boundary point k = (0, 0, 1.5). At their nearest, the two edges' k-points lie 0.27 Å⁻¹ apart. Both edges of the gap belong to the majority spin. The least direct gap within one spin lies at a point near k = (0, 0, 1). Here k is in the reciprocal axes of the conventional cell."]}, "run_times": {"relaxation_and_ground_state": ["The learned potential PET-OMat, first guess at the structure, which DFT may not use (18 atoms): 13 s on 4 vCPUs (AMD EPYC).", "Our DFT code, r²SCAN+U single point, 8 runs (18 atoms): from 6 s (50 k-points, light settings) to 24 s (4×4×4 k-mesh, spin-polarised, light settings) on 4 vCPUs, summing to 2.0 min.", "Our DFT code, r²SCAN+U single point, 4 runs (36 atoms, spin-polarised, light settings): from 9 s (25 k-points) to 40 s (32 k-points) on 16 vCPUs, summing to 78 s.", "Our DFT code, r²SCAN+U search for the lowest filling of the orbitals, 2 runs (18 atoms, 2×2×2 k-mesh, spin-polarised, light settings): 7 s to 2.0 min each on 4 vCPUs.", "Our DFT code, r²SCAN+U relaxation, 5 runs (spin-polarised): from 7 s (18 atoms, 3×3×3 k-mesh, 8 steps) to 2.0 min (18 atoms, 196 k-points, 7 steps) on 16 vCPUs, summing to 3.6 min.", "Our DFT code, r²SCAN+U single point with band energies, 2 runs (18 atoms, 196 k-points, spin-polarised): 10 s (bands at 17 k-points) and 14 s (bands at 33 k-points) on 16 vCPUs.", "Our DFT code, r²SCAN+U single point with band energies (18 atoms, 3×3×3 k-mesh, bands at 13 k-points, spin-polarised): 17 s on 4 vCPUs (Intel Xeon).", "Our DFT code, r²SCAN+U+SOC single point with band energies (18 atoms, 3×3×3 k-mesh, bands at 13 k-points): 22 s on 16 vCPUs (Intel Xeon).", "Together these used 1.8 vCPU-hours."]}}